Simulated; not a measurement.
{"formula": "Na2PdO3", "space_group": "C2/m", "property": "dielectric response", "method": {"name": "r²SCAN perturbation theory, at 0 K", "program": "dft", "known_error": "In our tests against measurements, in r²SCAN, electronic permittivities over 5, in transition metals' compounds, were typically 16% too high (12 crystals), and static ones under 20 in those compounds were 13% off (10, mostly measured at room temperature)."}, "notes": ["In our tests on crystals that have gaps under 1.5 eV and no Pb or Bi, the electronic permittivity was up to 40% off.", "The indices and the reflectance, at normal incidence, hold well below the gap and above the vibrations, and the polarisability is by Clausius and Mossotti's relation. A single permittivity is a mean over directions, and the single index and the reflectance follow from the mean electronic permittivity. The principal indices are listed lowest first, and the birefringence is their spread.", "Tensors have x along a and y in the plane of a and b, and a Born tensor is that of the atom at its site's listed position, with a row for each direction of the field. An element's sites are numbered in the structure's order.", "The listed frequencies are harmonic, at Γ and transverse, with each degenerate set given once. Stability away from Γ wasn't calculated.", "The remaining notes are on the crystal's structure and ground state.", "In our tests on compounds of Rh, Ir, Pd, Pt or Au with oxygen or a halogen, the gap in r²SCAN was typically 30 to 50% narrower than HSE06's, which may itself be too wide."], "caution": "Some of these results are doubtful; see the notes after them.", "values": {"static_permittivity": 10.4, "electronic_permittivity": 5.57, "ionic_permittivity": 4.81, "refractive_index": 2.36, "principal_refractive_indices": [1.93, 2.536, 2.559], "birefringence": 0.629, "reflectance_below_the_gap": 0.164, "electronic_polarisability_Å3_per_formula_unit": 9.52, "static_permittivity_tensor": [[12.3, 0, -0.39], [0, 11.2, 0], [-0.39, 0, 7.63]], "electronic_permittivity_tensor": [[6.55, 0, -0.01], [0, 6.43, 0], [-0.01, 0, 3.73]], "born_charges_e": [{"site": "Na1", "mean": 1.19, "tensor": [[0.66, 0, 0.09], [0, 1.36, 0], [0.03, 0, 1.55]]}, {"site": "Na2", "mean": 0.99, "tensor": [[1.27, 0, 0.03], [0, 1.27, 0], [0, 0, 0.42]]}, {"site": "Na3", "mean": 1.19, "tensor": [[1.19, 0, -0.04], [0, 0.82, 0], [-0.02, 0, 1.55]]}, {"site": "Pd", "mean": 2.62, "tensor": [[3.41, 0, -0.01], [0, 3.37, 0], [0, 0, 1.06]]}, {"site": "O1", "mean": -1.65, "tensor": [[-1.18, 0, -0.87], [0, -2.54, 0], [-0.39, 0, -1.23]]}, {"site": "O2", "mean": -1.62, "tensor": [[-2.19, -0.61, 0.43], [-0.53, -1.48, -0.73], [0.19, -0.33, -1.19]]}], "infrared_active_frequencies_cm-1": [142, 173, 174, 217, 222, 245, 281, 283, 304, 401, 431, 441, 487, 490, 499, 501, 505, 543], "permittivity_that_each_adds": [0.71, 0.53, 0.74, 0.02, 0.11, 0.09, 0.23, 0.14, 0.16, 0.01, 0.04, 0.13, 0.48, 0.7, 0.38, 0.11, 0.01, 0.23], "other_optical_frequencies_cm-1": [184, 223, 235, 251, 292, 292, 387, 387, 436, 437, 482, 483, 495, 497, 554], "highest_polar_longitudinal_frequency_cm-1": 599}, "structure": {"cell": {"a": 5.374, "b": 9.307, "c": 5.589, "beta": 108.99}, "sites": [["Na", "2a", 0, 0, 0], ["Na", "2d", 0, 0.5, 0.5], ["Na", "4g", 0, 0.3411, 0], ["Pd", "4h", 0, 0.167, 0.5], ["O", "4i", 0.2089, 0, 0.7098], ["O", "8j", 0.2478, 0.1817, 0.2905]], "relaxed_in": "r²SCAN", "starting_structure": "a calculated one from the Open Quantum Materials Database"}, "ground_state": {"method": "r²SCAN", "program": "dft", "energy_above_hull_meV_per_atom": 0, "magnetic_order": "none"}, "notes_on_the_results": {"notes": ["The k-mesh may be coarse for the vibrations. It wasn't refined further, since a small error in their forces would change the static permittivity by under 4%.", "Of the 4.81 that the ions add to the mean permittivity, 0.74 comes from the vibration at 174 cm⁻¹ (kinetic energy 72% Na, 14% O and 14% Pd), 0.71 from that at 142 cm⁻¹ (86% Na and 11% Pd) and 0.70 from that at 490 cm⁻¹ (74% O and 19% Pd). The polar vibrations' mean frequency, weighted by what each adds and taken over inverse squares, is 223 cm⁻¹.", "The lowest optical vibration's kinetic energy is 86% Na and 11% Pd, and the highest one's 100% O.", "The structure's symmetry forbids piezoelectricity."]}, "run_times": {"this_property": ["r²SCAN DFPT Γ-point phonons, permittivity and Born charges with their ground state (12 atoms, 5×5×5 k-mesh, further k-points of its own for the field's response): 27 s on 16 vCPUs (AMD EPYC)."]}}